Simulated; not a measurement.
{"formula": "FrRb2I3", "space_group": "P-3m1", "property": "band gap", "method": {"name": "HSE06, without phonons or spin–orbit coupling, but for the values that name the coupling", "program": "dft"}, "notes": ["The change that spin–orbit coupling makes to the gap is from HSE06 made self-consistent with it.", "The remaining notes are on the crystal's structure and ground state.", "Nearly all the compounds of Fr from which the hull is built are copies of like elements' compounds, so a missing competing phase is likelier than usual."], "values": {"band_gap_eV": 4.74, "gap_type": "direct", "valence_top_at": "Γ", "conduction_bottom_at": "Γ", "least_direct_gap_eV": 4.74, "band_gap_with_spin_orbit_eV": 4.39, "least_direct_gap_with_spin_orbit_eV": 4.39}, "structure": {"cell": {"a": 5.261, "c": 13.049}, "sites": [["Fr", "1a", 0, 0, 0], ["Rb", "2d", "1/3", "2/3", 0.3425], ["I", "1b", 0, 0, 0.5], ["I", "2d", "1/3", "2/3", 0.8146]], "relaxed_in": "r²SCAN+rVV10", "starting_structure": "a guess, made by putting other elements into another crystal's structure, with its cell estimated from like compounds, by learned potentials and a fit to DFT's volumes"}, "ground_state": {"method": "r²SCAN+rVV10", "program": "dft", "energy_above_hull_meV_per_atom": 21, "band_gap_eV": 4.22, "band_gap_with_spin_orbit_eV": 3.9, "magnetic_order": "none"}, "notes_on_the_results": {"on_the_method": {"known_error": "In our tests on ten ionic halides to which it gave 4 to 6 eV, HSE06 was 1.1 to 2.6 eV narrower than the measured band gap."}}, "run_times": {"this_property": ["HSE06 single point with band energies (6 atoms, 36 k-points, bands at 3 k-points): 16 s on 16 vCPUs (Intel Xeon).", "HSE06 single point (6 atoms, 36 k-points): 13 s on 16 vCPUs (Intel Xeon).", "HSE06+SOC single point (6 atoms, 36 k-points): 3.3 min on 32 vCPUs (Intel Xeon).", "Together these used 1.9 vCPU-hours."]}}